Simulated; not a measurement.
{"formula": "CuSi2P3", "space_group": "Cc", "property": "point defect", "of": {"defect": "interstitial Si"}, "method": {"name": "r²SCAN supercell at one k-point, searched from several starting structures in PBEsol, corrected for its size, and set against HSE06's band edges", "program": "VASP 6.6.1, with our DFT code for the band edges and the permittivity, and pydefect 0.10.1 for the correction", "known_error": "This sort of defect wasn't checked systematically, but donors' levels deeper than 0.1 eV were 0.4 eV from measured ones on average, and anion vacancies' 0.6 eV; formation energies were 0.5 eV off for Schottky and Frenkel pairs, nearly all in halides, and a like calculation of neutral oxygen vacancies was 0.8 eV off."}, "notes": ["Charges from +4 to 0 were calculated, in a supercell of 48 atoms whose images lie 9.8 Å apart. There, at one mean-value k-point, away from Γ, VASP relaxed 19 defect structures with PBEsol, and then, with r²SCAN, the best at each charge that the defect held. A relaxation stops, often at its first step in the second functional, once it is predicted to gain under 4 meV more in the first or 8 meV in the second, and that gain is counted. One that runs out of steps may have up to 50 meV left. The size correction (after Kumagai and Oba) uses a static permittivity of 12.4 to 13.1 by axis, from our DFT code's perturbation theory with r²SCAN. That functional gives this crystal a direct gap of only 0.52 eV, so the permittivity is a rough one, from a coarse k-mesh that avoids the points of high symmetry."], "caution": "Some of these results are doubtful; see the notes after them.", "values": {"host_band_gap_eV": 0.98, "stable_charges": [2, 1, 0], "further_charges_may_be_stable": true, "transition_levels": [{"charges": "+2/+1", "above_valence_band_eV": 0.7, "below_conduction_band_eV": 0.28}, {"charges": "+1/0", "above_valence_band_eV": 0.77, "below_conduction_band_eV": 0.21}], "formation_energy_with_fermi_level_at_valence_band_top_eV": {"+2": 2.63, "+1": 3.32, "0": 4.09}, "formation_energy_with_fermi_level_in_mid_gap_eV": 3.61, "growth_for_these_energies": {"favours_the_defect": "most", "chemical_potentials_from_elements_at_0_K_eV": {"Si": 0.0}, "in_equilibrium_with": ["elemental Si"]}, "opposite_growth": {"chemical_potentials_from_elements_at_0_K_eV": {"Si": -0.51}, "in_equilibrium_with": ["solid Cu₂P₇ from the Materials Project", "solid CuP₂ from the Materials Project"], "adds_to_formation_energy_eV": 0.51}, "unpaired_electrons": {"+2": 0, "+1": 1, "0": 0}}, "structure": {"cell": {"a": 6.383, "b": 11.104, "c": 6.389, "beta": 109.06}, "sites": [["Cu", "4a", 0, 0.0859, 0], ["Si", "4a", 0.0054, 0.249, 0.497], ["Si", "4a", 0.4834, 0.0824, 0.4958], ["P", "4a", 0.1176, 0.0832, 0.3729], ["P", "4a", 0.1245, 0.2526, 0.8769], ["P", "4a", 0.1267, 0.4183, 0.374]], "relaxed_in": "r²SCAN", "starting_structure": "a calculated one from the Alexandria database"}, "ground_state": {"method": "r²SCAN", "program": "our DFT code", "energy_above_hull_meV_per_atom": 0, "magnetic_order": "none"}, "notes_on_the_results": {"notes": ["Aligned by the mean electrostatic potential, HSE06's valence-band top lies 0.39 eV below r²SCAN's, and its conduction-band bottom 0.06 eV above r²SCAN's, whose gap is 0.52 eV with the supercell's settings. Unless it is said below, a deep level stays put while those edges move, so its depth changes by that edge's shift.", "At a charge of +1 the electron has a wide orbital made of the band's own states, so that electron's energy is counted from the conduction-band bottom, and moves with it from r²SCAN to HSE06.", "At a charge of +2, it has 2 Cu at 2.23 to 2.27 Å, 3 P at 2.35 to 2.69 Å and 2 Si at 2.51 to 2.64 Å. At a charge of +1, with one unpaired electron and 41% of the atoms' spin on four Si and one P, it has 2 Cu at 2.25 Å, 3 P at 2.38 to 2.72 Å and 2 Si at 2.46 to 2.61 Å. At a charge of 0, it has 2 P at 2.20 to 2.41 Å, 1 Si at 2.24 Å and 2 Cu at 2.38 to 2.51 Å, and one P atom has moved 1.1 Å away from it.", "The following capture's numbers are only for information, and aren't settled, since a carrier has a wide orbital, which so small a cell confines. At a charge of +1 the defect can capture a hole from the valence-band top, which frees 0.70 eV. The atoms then move, by 1.0 amu^½ Å in mass-weighted distance, and give 0.09 eV to phonons, so the emission peaks at 0.60 eV. They relax too little within the cell for the phonons' energy to be told from noise, but by a classical estimate the band is 0.16 eV wide at half its height at 300 K. As it came, that energy is 42 meV, for a Huang–Rhys factor of 2.2, which is only for information. The two states' parabolas cross 0.98 eV up, which is the classical barrier to capture without light. Any error in HSE06's gap passes into these energies.", "No run was made at a negative charge, since the search stops where PBEsol shows no level of the defect's own for more electrons, so such a state isn't ruled out.", "The charge +1 is stable by only 0.03 eV, which is within this method's error, so it may not be stable at all. Each charge's spin was chosen at a k-point that splits degenerate levels, and in PBEsol unless another came close there, so a higher one may be the true one. Only its likeliest places were calculated, so a lower one may have been missed. Only the nearest neighbours are listed, so longer bonds may be left out.", "The remaining notes are on the crystal's structure and ground state.", "At its size, the gap in r²SCAN is typically 20 to 40% too narrow, by our tests, and can be under half the real one."]}, "run_times": {"this_property": ["Our DFT code, r²SCAN single point (12 atoms, 36 k-points): 8 s on 4 vCPUs (AMD EPYC).", "Our DFT code, HSE06 single point with band energies (12 atoms, 80 k-points, bands at 4 k-points): 1.9 min on 16 vCPUs (AMD EPYC).", "Our DFT code, r²SCAN single point with band energies (12 atoms, 100 k-points, bands at 4 k-points): 13 s on 4 vCPUs (AMD EPYC).", "Our DFT code, r²SCAN DFPT permittivity and Born charges with their ground state (12 atoms, 36 k-points): 66 s on 16 vCPUs (AMD EPYC).", "Our DFT code, r²SCAN DFPT Γ-point phonons with their ground state (12 atoms, 36 k-points): 7.7 min on 16 vCPUs (AMD EPYC).", "pydefect, finite-size charge corrections, 17 runs: 2 to 3 s each on 4 vCPUs (AMD EPYC), summing to 38 s.", "Its runs, timed or not, include those on the perfect crystal, and any on an element, but not those behind its hull of competing phases."]}}